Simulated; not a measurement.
{"formula": "ThV2O6", "space_group": "C2/m", "property": "a calculation that gave no result", "of": {"calculation": "magnetocrystalline anisotropy", "settings": {"functional": "r2SCAN", "self-consistent": false}}, "method": {"name": "magnetocrystalline anisotropy, for the crystal as relaxed in r²SCAN+U (U = 1 eV on V)", "program": "dft"}, "notes": ["The remaining notes are on the crystal's structure and ground state.", "r²SCAN+U can choose the wrong magnetic order, or give one to a crystal that really has none.", "A U can give moments to a compound with one d electron that really has none, as it does the metal SrVO₃, and VO₂, whose ions really pair.", "With a U, an order of the d orbitals can distort a crystal far more than it really does."], "caution": "The crystal's structure or ground state is in some doubt; see the notes after the results.", "structure": {"cell": {"a": 4.934, "b": 8.974, "c": 4.987, "beta": 91.82}, "sites": [["Th", "2a", 0, 0, 0], ["V", "4h", 0, 0.339, 0.5], ["O", "4i", 0.3687, 0, 0.7174], ["O", "8j", 0.1887, 0.1818, 0.2865]], "relaxed_in": "r²SCAN+U (U = 1 eV on V)", "starting_structure": "a guess, made by putting other elements into another crystal's structure, and relaxing or resizing it with learned potentials"}, "ground_state": {"method": "r²SCAN+U", "program": "dft", "energy_above_hull_meV_per_atom": 26, "magnetic_order": "ferromagnetic", "kind_of_order_is_decided_in_this_method": false}, "notes_on_the_results": {"notes": ["The anisotropy is not settled, since second variation couldn't be solved, and self-consistent runs alone aren't made for an order of so low a symmetry. The finest k-mesh has 162 points, with a smearing of 0.05 eV.", "The remaining notes are on the crystal's structure and ground state.", "The crystal's relaxation began in space group P-31m with 9 atoms in the primitive cell, and didn't keep that symmetry.", "Learned potentials relaxed some other structures of this formula and put them higher, and DFT didn't calculate them, so one may still be lower.", "The magnetic order is undecided, since the lowest states are too close to rank with confidence."]}, "run_times": {"this_calculation": ["r²SCAN single point with force-theorem magnetic anisotropy, stopped by an error (9 atoms, 90 k-points, spin-polarised): 15 s on 16 vCPUs (Intel Xeon).", "r²SCAN single point, 2 runs (9 atoms, spin-polarised): 31 s (90 k-points) and 43 s (162 k-points) on 4 vCPUs (Intel Xeon).", "pymatgen, Ewald sums of magnetic dipoles: 1 s on 4 vCPUs (AMD EPYC).", "Together these used 9.0 vCPU-minutes."]}}